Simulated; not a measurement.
{"formula": "ZnSiP2", "space_group": "I-42d", "property": "point defect", "of": {"defect": "As on Si's site"}, "method": {"name": "DD-RSH-CAM supercell at one k-point, with the atoms held where r²SCAN left them after a search in PBEsol, and corrected for its size", "program": "VASP 6.6.1, with our DFT code for the band gap and the permittivities, and pydefect 0.10.1 for the correction", "known_error": "Seventeen donors' levels were 0.19 eV from measured ones on average, but the six deeper than 0.1 eV were 0.4 off and the worst 1.7."}, "notes": ["Charges from +1 to −1 were calculated, in a supercell of 48 atoms whose images lie 10.0 Å apart. There, at one mean-value k-point, away from Γ, VASP relaxed nine defect structures with PBEsol, and then, with r²SCAN, the best at each charge that the defect held. A relaxation stops, often at its first step in the second functional, once it is predicted to gain under 4 meV more in the first or 8 meV in the second, and that gain is counted. One that runs out of steps may have up to 50 meV left. The size correction (after Kumagai and Oba) uses a static permittivity of 11.2 to 11.3 by axis.", "Only the nearest neighbours are listed, so longer bonds may be left out.", "The remaining notes are on the crystal's structure and ground state.", "The gap in r²SCAN is typically 20 to 30% too narrow, by our tests."], "caution": "Some of these results are doubtful; see the notes after them.", "structure": {"cell": {"a": 5.378, "c": 10.466}, "sites": [["Zn", "4a", 0, 0, 0], ["Si", "4b", 0, 0, 0.5], ["P", "8d", 0.2668, 0.25, 0.125]], "relaxed_in": "r²SCAN", "starting_structure": "a calculated one from the Open Quantum Materials Database"}, "values": {"host_band_gap_eV": 2.03, "stable_charges": [1, 0, -1], "transition_levels": [{"charges": "+1/0", "above_valence_band_eV": 1.62, "below_conduction_band_eV": 0.41}, {"charges": "0/-1", "above_valence_band_eV": 1.98, "below_conduction_band_eV": 0.05}]}, "ground_state": {"method": "r²SCAN", "program": "our DFT code", "energy_above_hull_meV_per_atom": 0, "magnetic_order": "none"}, "notes_on_the_results": {"notes": ["VASP then ran DD-RSH-CAM on three of the defect's structures and on the perfect cell, with the atoms held. Those are the states that were stable in r²SCAN or might become so, and the hybrid hasn't tested any other charge. The valence-band top is the perfect cell's highest level, moved by r²SCAN's step from its k-point to the true top, and the gap of 2.0 eV is DD-RSH-CAM's by our DFT code. DD-RSH-CAM's share of exact exchange falls from 100% at short range to 10% at long range, which is the inverse of the crystal's electronic permittivity, and is half way between at 0.4 Å.", "As the Fermi level rises through the gap, the defect's charge goes from +1 to 0, then −1. (+1/0) lies 1.62 eV above the valence-band top and 0.41 eV below the conduction-band bottom. (0/−1) lies 1.98 eV above the valence-band top and 0.05 eV below the conduction-band bottom.", "Counting from the valence-band top, the study from r²SCAN's energies, in HSE06's gap of 2.0 eV, has (+1/0) at 1.45 eV; (0/−1) at 1.88 eV. That puts (+1/0) 0.54 eV and (0/−1) 0.11 eV below HSE06's conduction-band bottom.", "At a charge of +1, it has 4 P at 2.33 Å, where Si had 4 P at 2.26 Å. At a charge of 0, with one unpaired electron and 79% of the atoms' spin on four P and one As, it has 4 P at 2.39 Å, where Si had 4 P at 2.26 Å. At a charge of −1, it has 4 P at 2.41 to 2.47 Å, where Si had 4 P at 2.26 Å.", "The level (0/−1) lies so near the conduction-band bottom that the charge −1 may not be stable."]}, "run_times": {"this_property": ["Our DFT code, r²SCAN DFPT permittivity and Born charges with their ground state (8 atoms, 5×5×5 k-mesh, further k-points of its own for the field's response): 18 s on 16 vCPUs (AMD EPYC).", "Our DFT code, RPA@r²SCAN dielectric matrix at one q-point with its ground state (8 atoms, 4 k-points, 631 empty bands, 150 eV screening cutoff): 8 s on 16 vCPUs (AMD EPYC).", "Our DFT code, DD-RSH-CAM single point (8 atoms, 75 k-points): 14 s on 16 vCPUs (AMD EPYC).", "Our DFT code, DD-RSH-CAM's screened stand-in single point with band energies (8 atoms, 75 k-points, bands at 2 k-points): 34 s on 16 vCPUs (AMD EPYC).", "Our DFT code, r²SCAN single point (8 atoms, 75 k-points): 4 s on 4 vCPUs (AMD EPYC).", "Our DFT code, HSE06 single point with band energies (8 atoms, 75 k-points, bands at 2 k-points): 25 s on 16 vCPUs (AMD EPYC).", "Our DFT code, r²SCAN single point with band energies (8 atoms, 147 k-points, bands at 4 k-points): 4 s on 4 vCPUs (AMD EPYC).", "Our DFT code, r²SCAN DFPT Γ-point phonons, permittivity and Born charges with their ground state (8 atoms, 5×5×5 k-mesh, further k-points of its own for the field's response): 18 s on 16 vCPUs (AMD EPYC).", "pydefect, finite-size charge corrections, 13 runs: 2 to 3 s each on 4 vCPUs (AMD EPYC), summing to 29 s.", "Its runs, timed or not, include those on the perfect crystal, and the semilocal search for the defect's structures."]}}